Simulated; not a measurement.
{"formula": "Bi3FeMo2O12", "space_group": "C2/c", "property": "relaxed structure and ground state", "method": {"name": "BLYP", "program": "dft", "in_general": "The crystal is relaxed with density functional theory in a plane-wave PAW code, using BLYP, a GGA functional, with spin. DFT starts from a learned potential's guess (PET-MAD or PET-OMat) where that lies near the starting structure, and from the starting structure too where the guess goes far. A few collinear magnetic orders are tried wherever a moment survives, and the relaxation keeps the starting symmetry unless such an order lowers it. All this is at 0 K, for perfectly ordered crystals, without zero-point energy, spin–orbit coupling, a Hubbard U or long-range dispersion forces.", "caveats": ["Spin–orbit coupling, which is left out, may narrow or close this gap. In our tests on 266 insulators with bismuth, pooled over methods from PBE and r²SCAN to hybrids and G₀W₀, it took 0.45 eV off the gap in the median, and up to 1.7."]}, "structure": {"cell": {"a": 17.297, "b": 12.124, "c": 5.412, "beta": 107.67}, "sites": [["Bi", "4e", 0, 0.1613, 0.25], ["Bi", "8f", 0.1511, 0.3908, 0.4052], ["Fe", "4e", 0, 0.6202, 0.25], ["Mo", "8f", 0.1688, 0.1292, 0.9297], ["O", "8f", 0.048, 0.301, 0.5238], ["O", "8f", 0.0883, 0.4562, -0.0027], ["O", "8f", 0.0921, 0.0512, 0.7078], ["O", "8f", 0.117, 0.2083, 0.1245], ["O", "8f", 0.2144, 0.2115, 0.7414], ["O", "8f", 0.2475, 0.0447, 0.1409]], "relaxed_in": "BLYP", "starting_structure": "a calculated one from the Materials Project", "before_relaxation": {"space_group": "C2/c", "cell": {"a": 17.137, "b": 11.834, "c": 5.348, "beta": 107.61}, "sites": [["Bi", "4e", 0, 0.1559, 0.25], ["Bi", "8f", 0.1519, 0.3876, 0.41], ["Fe", "4e", 0, 0.6181, 0.25], ["Mo", "8f", 0.1681, 0.1284, 0.9244], ["O", "8f", 0.0498, 0.2967, 0.5293], ["O", "8f", 0.0879, 0.4585, 0.0076], ["O", "8f", 0.0904, 0.0475, 0.6969], ["O", "8f", 0.1158, 0.2095, 0.1231], ["O", "8f", 0.2167, 0.2124, 0.737], ["O", "8f", 0.247, 0.0416, 0.1417]]}}, "values": {"volume_Å3_per_atom": 15.02, "density_g_per_cm3": 6.55, "formation_energy_eV_per_atom": -1.713, "band_gap_eV": 1.3, "least_direct_gap_eV": 1.32, "magnetic_order": "antiferromagnetic", "net_spin_moment_μB_per_formula_unit": 0.0, "largest_atomic_spin_moment_μB": 3.57}, "notes_on_the_results": {"notes": ["Relaxed Bi₃FeMo₂O₁₂: space group C2/c, 36 atoms in the primitive cell, 15.02 Å³ per atom, 6.55 g/cm³", "Neighbours: Bi1 has 6 O (2 at 2.24, 2 at 2.39 and 2 at 2.84 Å) [2 more O at 3.07 Å]. Bi2 has 8 O (3 at 2.28 to 2.34 and 5 at 2.62 to 2.95 Å). Fe has 4 O at 1.93 Å [FeO₄ tetrahedron, angles 102 to 123°]. Mo has 4 O (2 at 1.77, 1 at 1.81 and 1 at 1.85 Å) [MoO₄ tetrahedron, angles 106 to 114°]. O1 and O2 have 1 Fe at 1.93 Å and 2 Bi at 2.24 to 2.34 Å. O3 has 1 Mo at 1.77 Å and 1 Bi at 2.84 Å (Mo–O–Bi 117°). O4 and O6 have 1 Mo at 1.81 to 1.85 Å and 2 Bi at 2.39 to 2.67 Å. O5 has 1 Mo at 1.77 Å and 2 Bi at 2.83 and 2.95 Å. The shortest Bi–Fe distance is 3.65 Å, Bi–Bi 3.73 Å, Bi–Mo 3.84 Å, Mo–Mo 3.97 Å and Fe–Fe 3.98 Å.", "Formation energy: −1.713 eV per atom, from rhombohedral Bi (space group R-3m), ferromagnetic bcc Fe (space group Im-3m), bcc Mo (space group Im-3m) and O₂ molecules.", "Magnetism: antiferromagnetic, with no net moment. Spins are opposed in half of the Fe–Fe pairs at 3.98 Å and in all at 5.41 Å. The spins form (1 1 −1) layers 1.3 to 3.7 Å apart, two up and two down. The moments within atomic spheres, whose radii are about 0.4 of each atom's shortest bond and so grow with it, are Fe ±3.57, O1 ±0.16, O2 ±0.16 μB.", "This is the lowest state found from ten collinear starts. On the structure relaxed from parallel spins, rougher runs with fewer k-points give the states these energies in meV per Fe, by the share of Fe–Fe pairs that are opposed: this order (half at 3.98 Å and none at 8.82 Å), −12.6; half at 3.98 Å and half at 8.82 Å, −12.5; half at 3.98 Å and all at 8.82 Å, −12.5; all at 3.98 Å and all at 8.82 Å, −3.7; parallel, 0. With each relaxed and with the full k-points, this state lies 12.7 meV per Fe below parallel spins. The list leaves out further states, from −3.6 up.", "Band gap (BLYP): 1.30 eV, indirect. The least direct gap is 1.32 eV. That is in the zone of the magnetic cell, which is twice as large as the crystal's primitive cell and folds its bands. Spin–orbit coupling, which is left out, may narrow or close this gap. In our tests on 266 insulators with bismuth, pooled over methods from PBE and r²SCAN to hybrids and G₀W₀, it took 0.45 eV off the gap in the median, and up to 1.7."]}, "run_times": {"this_calculation": ["The learned potential PET-OMat, first guess at the structure, which DFT may not use (36 atoms): 9 s on 4 vCPUs (Intel Xeon).", "BLYP single point, 8 runs (spin-polarised): from 9 s (36 atoms, 24 k-points) to 16 s (72 atoms, 8 k-points, light settings) on 16 vCPUs, summing to 1.7 min.", "BLYP single point, 5 runs (36 atoms, light settings): from 9 s (12 k-points) to 28 s (18 k-points, spin-polarised) on 4 vCPUs (AMD EPYC), summing to 83 s.", "BLYP relaxation, 5 runs (spin-polarised): from 22 s (36 atoms, 24 k-points, 9 steps) to 2.3 min (72 atoms, 48 k-points, 5 steps) on 16 vCPUs (AMD EPYC), summing to 3.9 min.", "BLYP single point with band energies, 3 runs (72 atoms, 48 k-points, spin-polarised): from 96 s (bands at 15 k-points) to 4.2 min (bands at 37 k-points) on 16 vCPUs, summing to 7.7 min.", "Together these used 3.6 vCPU-hours."]}}